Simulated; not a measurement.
{"formula": "YbAu", "space_group": "Pnma", "property": "surface energy and work function", "of": {"face": "(0 0 1)", "termination": "YbAu, with YbAu at 1.21 Å beneath it as cut"}, "method": {"name": "r²SCAN on a slab", "program": "dft", "known_error": "In our r²SCAN tests, work functions were 0.2 eV too low on average and up to 0.7 (37 faces of 16 crystals), and five elements' mean surface energies within 21% of measurement; compounds' are untested."}, "notes": ["The surface stress is rough: in our test on one face of a metal, it went from 0.8 to 1.9 N/m with the mesh and the thickness.", "The cut breaks 18.1 Yb–Au (3.01 to 3.12 Å) and 6.0 Au–Au (2.92 Å) bonds per nm², for the two new faces together.", "The slab is bare and stoichiometric. A learned potential (PET-OMat) chose its cut and starting positions, from which r²SCAN relaxed it. A reconstruction may have been missed, and no other thickness was tried.", "The values leave out spin–orbit coupling.", "The remaining notes are on the crystal's structure and ground state.", "r²SCAN binds trivalent Yb too weakly, by about 0.6 eV for each Yb atom beyond its usual error, and divalent YbCl₂ by 0.4, in our tests against measurement. It also puts Yb's filled 4f levels too high, which narrows the gap of a compound of divalent Yb or closes it."], "caution": "The crystal's structure or ground state is in some doubt; see the notes after the results.", "values": {"surface_energy_J_per_m2": 0.91, "work_function_eV": 3.05, "tensile_surface_stress_averaged_over_directions_N_per_m": 0.6, "outer_atoms_move_out_from_slab_middle_A": {"Au": -0.15, "Yb": -0.06}}, "structure": {"cell": {"a": 7.293, "b": 4.549, "c": 5.777}, "sites": [["Yb", "4c", 0.181, 0.25, 0.1402], ["Au", "4c", 0.0423, 0.25, 0.6497]], "relaxed_in": "r²SCAN", "starting_structure": "a calculated one from the Materials Project", "slab": {"atoms": 24, "thickness_A": 17.3, "surface_cell": {"a": 4.55, "b": 7.29, "gamma": 90.0}}}, "ground_state": {"method": "r²SCAN", "program": "dft", "energy_above_hull_meV_per_atom": 0, "magnetic_order": "none"}, "notes_on_the_results": {"notes": ["The remaining notes are on the crystal's structure and ground state.", "Spin–orbit coupling takes the ground state's density of states at the Fermi level from 0.79 to 2.60 per eV per atom. So large a change may come from a sharp peak, and is then unreliable."]}, "run_times": {"this_property": ["The learned potential PET-OMat, first guess at the structure, which DFT may not use (8 atoms): 11 s on 4 vCPUs (AMD EPYC).", "The learned potential PET-OMat, screening and relaxations of candidate slabs, 3 runs (at most 112 atoms): from 32 s (1 face) to 2.4 min (13 faces) on 16 vCPUs (AMD EPYC), summing to 3.6 min.", "r²SCAN relaxation in a fixed cell, 3 runs (cell with vacuum, 4 steps): from 14 s (16 atoms, 56 k-points) to 2.2 min (32 atoms, 28 k-points) on 16 vCPUs, summing to 3.0 min.", "r²SCAN single point, 6 runs: from 17 s (8 atoms, 1,150 k-points) to 1.7 min (32 atoms, 50 k-points, cell with vacuum) on 16 vCPUs, summing to 4.4 min.", "Together these used 3.0 vCPU-hours.", "These runs were for 3 cuts of its faces together."]}}